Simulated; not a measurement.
{"formula": "CaNiRh2Ga4", "space_group": "R-3m", "property": "plasma frequency and Fermi velocity", "method": {"name": "r²SCAN", "program": "The DFT code and BoltzTraP2 26.3.1", "known_error": "In our tests on 28 metals, its plasma frequencies missed the measured ones by 13% in the median and were mostly too high, most of all in the magnets Fe and FeSn, at 1.7 and 2.6 times the measured."}, "notes": ["BoltzTraP2 interpolated the bands from 512 irreducible k-points. The sums over the Fermi surface are at 300 K, without spin–orbit coupling. The plasma frequency is Drude's, unscreened. All electrons are taken to have one mean free path λ, which isn't calculated. Correlations that make electrons heavier are left out."], "values": {"plasma_frequency_eV": 4.42, "rms_fermi_velocity_1e5_m_per_s": 5.17, "resistivity_times_mean_free_path_1e-16_ohm_m2": 15.7, "lowest_plasma_frequency_eV": 1.97, "highest_plasma_frequency_eV": 5.23, "resistivity_times_mean_free_path_along_best_axis_1e-16_ohm_m2": 12.0, "resistivity_times_mean_free_path_along_worst_axis_1e-16_ohm_m2": 42.6}, "structure": {"cell": {"a": 4.15, "c": 26.614}, "sites": [["Ca", "3a", 0, 0, 0], ["Ni", "3b", 0, 0, 0.5], ["Rh", "6c", 0, 0, 0.2299], ["Ga", "6c", 0, 0, 0.1343], ["Ga", "6c", 0, 0, 0.4053]], "relaxed_in": "r²SCAN", "starting_structure": "a calculated one from the Alexandria database"}, "ground_state": {"method": "r²SCAN", "program": "dft", "energy_above_hull_meV_per_atom": 69, "magnetic_order": "none"}, "notes_on_the_results": {"notes": ["The plasma frequency is 5.23 eV in the ab plane and 1.97 along c, with a root mean square of 4.42. On their own k-mesh, these sums have 0.46 states per eV and atom at the Fermi level.", "The resistivity times λ is 12.0 × 10⁻¹⁶ Ω m² in the ab plane and 42.6 along c, with a harmonic mean of 15.7."]}, "run_times": {"this_property": ["r²SCAN single point with band energies (8 atoms, 432 k-points, bands at 80 k-points): 21 s on 4 vCPUs (AMD EPYC).", "r²SCAN single point with band energies, 4 runs (8 atoms, 432 k-points): from 8 s (bands at 198 k-points) to 10 s (bands at 320 k-points) on 16 vCPUs (AMD EPYC), summing to 36 s.", "BoltzTraP2, band interpolation and Boltzmann transport, 3 runs (8 atoms, 6 bands): from 9 s (198 irreducible k-points) to 11 s (80 irreducible k-points) on 4 vCPUs (AMD EPYC), summing to 29 s.", "Together these used 13 vCPU-minutes."]}}